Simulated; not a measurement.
{"step": "CCCC* → 2 C2*", "face": "NiSi(111)", "about": "Part of a survey of atoms and small clusters of C, B, Si and P, some with N or O, which a precursor or co-reactant might leave in the thermal atomic layer deposition of NiSi on itself. The slab was cut from the crystal at rev-vdW-DF2's lattice (a = 5.156, b = 3.364, c = 5.600 Å), and is 8.2 Å thick, with its lowest 57% of atoms held and Ni and Si outermost. In rev-vdW-DF2 it had the lowest surface energy, by only 1 to 3%, of 39 endings of 9 low-index faces that aren't polar, each in its smallest cell, at chemical potentials midway between those of the film's equilibria with its two neighbouring solids. In rev-vdW-DF2's tests of this slab with Cl, CO and an adatom, a finer k-mesh than the energies' moved an energy of adsorption by up to 0.01 eV (0.8%), a wider cell (where the site was the same) by 0.009 eV (0.7%), and more held layers by 0.03 eV (2.3%), where the percentages are of those energies' mean size.", "method": "Plane-wave PAW DFT in our DFT code. rev-vdW-DF2 made the structures and vibrations, from starts that learned potentials proposed, and r²SCAN+rVV10, optB88-vdW and RPBE are single points on those structures. optB88-vdW is close kin to rev-vdW-DF2, so their agreement shows little, and RPBE has no dispersion, so it binds large fragments too weakly. A star marks what is adsorbed. Each fragment is alone in its cell on a clean face, where a film that grows is crowded and rough. Energies are electronic, with no zero-point energy unless they say so. The slab is Ni42Si48, with its lowest 51 atoms held, in a cell of 1.16 nm² by 22.5 Å, with a dipole correction. Its k-mesh is 2×2 shifted for structures and 3×3 shifted for energies, which are extrapolated from a Gaussian smearing of 0.2 eV. Each energy had a search for lower electronic states. rev-vdW-DF2's also tested for a magnet, and the other methods have spin only where it found one. Wavenumbers are with the slab held still, so by the reduced mass the stretch of a bond to one of its atoms is too low, by up to about half where that atom is much the lighter. Reactants and products are each at their lowest found, and apart, from runs that aren't among those timed here. Atoms count as bonded within 1.22 times the sum of their covalent radii plus 0.1 Å, and hollows of different stacking aren't told apart.", "search": "The learned potential PET-MAD began 18 scans and 40 guesses with the bonds half made, and refined the lowest, which it also tried at 24 other places. Another learned potential climbed from 32 copies of the lowest tops. DFT tried 2 of the lowest paths, and a lower one may exist. Moves between sites and conformers are taken to be faster than the step. One calculator jumped between all these structures, which is the likely cause of any warning on its trajectory's energy.", "known_errors": ["Against 15 barriers of small molecules on Ru, Rh, Ir and NiAl, derived from measurements (three are those of functionals that match molecular beams, one of them RPBE), the mean absolute error was 0.41 eV (46% of the mean size) in rev-vdW-DF2, 0.50 (55%) in r²SCAN+rVV10, 0.35 (39%) in optB88-vdW and 0.16 (18%) in RPBE. On average rev-vdW-DF2 put the 7 from the gas 0.56 eV (77%) too low, the 5 splittings on the surface 0.29 eV (31%) too low and the 3 recombinations 0.28 eV (22%) too high. In rev-vdW-DF2, 29 differences between them of over 0.2 eV (0.87 on average) were 58% off, and 86% had the right sign. So rev-vdW-DF2 missed our pass mark (0.2 eV and 25%, with differences under 50% off and 85% right in sign). RPBE met it. Trends between faces are barely tested. No measured case had a halogen, a precursor or a large ligand, or was on Mo or a silicide.", "No measured case had B, Si, P, a bare cluster or a C–C scission, and the error in an energy of formation grows with each atom.", "A random 162 steps were searched again on PET-MAD alone, about three times as hard and from another seed. In rev-vdW-DF2 its top was over 0.1 eV lower (about 14% of a typical barrier) in 24, and that much higher in 11. Only 10 of the lower ones were converged saddles that lead to the products, and those were at most 0.5 eV lower.", "As a test of the program alone, VASP made r²SCAN+rVV10 single points on the same structures for 1099 steps of smaller fragments without spin. Its barriers differed from our DFT code's by a mean 0.004 eV (0.6% of their mean size), and by at most 0.03."], "outcome": "The top is a saddle that was converged on DFT's forces, with a negative curvature along its mode. DFT relaxations from its two sides gave the structures before and after it. Those could stop at 0.05 eV/Å, so either may be a shelf and no true minimum.", "top_above_the_reactants_eV": {"rev-vdW-DF2": 1.54, "r²SCAN+rVV10": 1.58, "optB88-vdW": 1.51, "RPBE": 1.56, "range": "0.07 eV, 5% of their mean size (0.07 eV without RPBE)"}, "reaction_energy_eV": {"rev-vdW-DF2": -0.16, "r²SCAN+rVV10": -0.29, "optB88-vdW": -0.18, "RPBE": -0.17, "range": "0.13 eV, 65% of their mean size (0.13 eV without RPBE)", "signs": "agree"}, "rates": {"about": "By transition-state theory, at kT/h over the highest in free energy of the top and the two sides, with no tunnelling, diffusion or count of equivalent paths. Where two fragments meet, a constant is per site, and is to be multiplied by both coverages. The adsorbate's atoms vibrate harmonically on a rigid slab, with imaginary modes and those under 50 cm⁻¹ raised to that, which understates the entropy of what is loosely bound.", "°C": [200, 300, 400], "forward": {"rev-vdW-DF2_zero_point_change_to_the_top_eV": -0.09, "rev-vdW-DF2_prefactor_over_the_top_at_300_°C_per_s": "2.4e+13", "log10_rate_constant_per_s": {"rev-vdW-DF2": [-2.2, 0.6, 2.6], "r²SCAN+rVV10": [-2.6, 0.3, 2.3], "optB88-vdW": [-1.9, 0.9, 2.8], "RPBE": [-2.3, 0.5, 2.5], "range": [0.7, 0.6, 0.5], "range_without_RPBE": [0.7, 0.6, 0.5]}}, "backward": {"rev-vdW-DF2_zero_point_change_to_the_top_eV": -0.06, "rev-vdW-DF2_prefactor_over_the_top_at_300_°C_per_s": "2.6e+13", "log10_rate_constant_per_s": {"rev-vdW-DF2": [-4.2, -1.0, 1.2], "r²SCAN+rVV10": [-5.9, -2.5, 0.0], "optB88-vdW": [-4.1, -0.9, 1.3], "RPBE": [-4.4, -1.2, 1.0], "range": [1.8, 1.6, 1.3], "range_without_RPBE": [1.8, 1.6, 1.3]}}}, "in_rev-vdW-DF2": {"apart": {"CCCC*": "C to 1 Ni and 2 Si; C to 1 Ni and 1 Si (×2); C to 1 Si", "C2*": "C to 1 Ni and 2 Si (×2)"}, "along_the_path": {"before": {"eV_against_the_top_on_the_structures_mesh": -1.57, "parting_C2–C3_Å": 1.46, "bonded": "C to 1 Ni and 1 Si (×2); C to 1 Si; C to 1 Ni and 2 Si"}, "top": {"eV_against_the_top_on_the_structures_mesh": 0.0, "parting_C2–C3_Å": 2.36, "bonded": "C to 1 Ni and 2 Si; C to 2 Si (×2); C to 1 Ni and 1 Si"}, "after": {"eV_against_the_top_on_the_structures_mesh": -0.27, "parting_C2–C3_Å": 3.13, "bonded": "C to 1 Ni and 2 Si (×2); C to 2 Si (×2)"}}, "at_the_top": {"bonds_to_the_slab_Å": {"C1–Ni(s)": [1.91], "C1–Si(s)": [1.91, 2.19], "C2–Si(s)": [1.87, 2.08], "C3–Si(s)": [1.87], "C3–Ni(s)": [2.0], "C4–Si(s)": [1.9, 1.93]}, "own_bonds_Å": {"C1–C2": 1.33, "C3–C4": 1.34}, "bader_charge_e": -3.86, "bader_charges_e": {"C1": -0.89, "C2": -0.98, "C3": -0.8, "C4": -1.19}, "work_function_eV": {"clean": 4.92, "with_it": 5.02}, "d_band_centre_of_the_bonded_atoms_when_clean_eV": -1.96, "largest_move_of_a_slab_atom_Å": 0.58, "wavenumbers_cm-1": "148 252 289 309 375 431 457 538 572 588 1385 1438", "structure_Å": "C1 0.00 0.00 0.54; C2 0.71 -1.12 0.65; C3 -0.62 -3.06 0.48; C4 0.20 -4.13 0.50; Si(s) -0.80 -1.62 -0.70; Ni(s) -1.64 0.43 -0.33; Si(s) 0.70 1.54 -0.34; Si(s) 2.36 -1.22 -0.21; Ni(s) -2.50 -3.28 -0.14; Si(s) -0.98 -5.49 -0.18; Si(s) 2.03 -4.42 0.07"}}, "doubts": ["Some of these results are doubtful; see the notes after them."], "notes_on_the_results": {"doubts": ["On a rigid slab the saddle has no imaginary mode, so its lowest one is left out of the rates."]}, "run_times": ["a search for a fragment's poses with the learned potential PET-MAD (94 atoms): 368 s on 16 vCPUs (AMD EPYC).", "a search for a step's saddles with the learned potential PET-MAD (94 atoms): 550 s on 16 vCPUs (Intel Xeon).", "rev-vdW-DF2 search for a saddle and its ends in our DFT code, with the learned potential PET-MAD choosing the steps (94 atoms): 790 s on 16 vCPUs (Intel Xeon).", "rev-vdW-DF2 relaxation of a slab in our DFT code (90 atoms): 40 s on 16 vCPUs (AMD EPYC).", "rev-vdW-DF2 single point on a slab in our DFT code, with a search for lower electronic states, 3 runs (90 to 94 atoms): 17 to 251 s each on 16 vCPUs (AMD EPYC).", "r²SCAN+rVV10 single point on a slab in our DFT code, with a search for lower electronic states, 2 runs (90 to 94 atoms): 106 to 484 s each on 16 vCPUs (AMD EPYC, Intel Xeon).", "optB88-vdW single point on a slab in our DFT code, with a search for lower electronic states, 2 runs (90 to 94 atoms): 37 to 126 s each on 16 vCPUs (AMD EPYC, Intel Xeon).", "RPBE single point on a slab in our DFT code, with a search for lower electronic states, 2 runs (90 to 94 atoms): 27 to 66 s each on 16 vCPUs (AMD EPYC, Intel Xeon).", "searches for saddles and their ends with a learned potential, and not DFT (94 atoms): 24 s on one shared H100.", "rev-vdW-DF2 force constants of an adsorbate by finite differences in our DFT code (94 atoms): 316 s on 16 vCPUs (AMD EPYC)."]}